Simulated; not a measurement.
{"formula": "Cs2KUTe4", "space_group": "P2/m", "property": "band gap", "method": {"name": "HSE06, without phonons or spin–orbit coupling", "program": "dft", "known_error": "We have no test on such magnets, and in our tests on four magnetic dioxides of actinides HSE06 missed the measured gap by 0.3 eV on average."}, "notes": ["Whether the gap is direct is judged in the zone of the magnetic cell, which is twice as large as the crystal's primitive cell and folds its bands.", "Spin–orbit coupling, which is left out, splits a partly filled f shell, and may change this gap markedly.", "The remaining notes are on the crystal's structure and ground state.", "A partly filled 5f shell has several states in r²SCAN, and a calculation can end in one that is up to 0.1 eV per atom above the lowest, with another gap and another ranking of the magnetic orders.", "The ground state's moments on uranium are the spins alone, without the orbital moments that spin–orbit coupling brings. The real moments on uranium, and their order, may be quite different, or they may vanish.", "r²SCAN+rVV10 can choose the wrong magnetic order, or give one to a crystal that really has none."], "structure": {"cell": {"a": 8.446, "b": 4.671, "c": 9.088, "beta": 106.57}, "sites": [["Cs", "1a", 0, 0, 0], ["Cs", "1e", 0.5, 0.5, 0], ["K", "1f", 0, 0.5, 0.5], ["U", "1g", 0.5, 0, 0.5], ["Te", "2m", 0.2789, 0, 0.6959], ["Te", "2n", 0.3013, 0.5, 0.3129]], "relaxed_in": "r²SCAN+rVV10", "starting_structure": "a calculated one from the Alexandria database"}, "values": {"band_gap_eV": 0.94, "gap_type": "indirect", "least_direct_gap_eV": 1.04, "band_gap_with_spin_orbit_eV": null}, "ground_state": {"method": "r²SCAN+rVV10", "program": "dft", "energy_above_hull_meV_per_atom": 68, "band_gap_eV": 0.35, "band_gap_with_spin_orbit_eV": 0.29, "magnetic_order": "antiferromagnetic"}, "notes_on_the_results": {"notes": ["HSE06 with spin–orbit coupling isn't set up here for magnets. The change that the coupling makes in r²SCAN+rVV10 would leave a gap of 0.88 eV, but what it does to this partly filled shell there needn't hold in HSE06."]}, "run_times": {"this_property": ["HSE06 single point with band energies, 2 runs (16 atoms, 12 k-points, bands at 8 k-points, spin-polarised): 7.8 to 12 min each on 32 vCPUs.", "PBEsol+U single point, 3 runs (16 atoms, 4 k-points, spin-polarised): 16 s to 2.8 min each on 4 vCPUs, summing to 3.7 min.", "PBEsol+U search for the lowest filling of the orbitals (16 atoms, 4 k-points, spin-polarised, light settings): 3.5 min on 4 vCPUs (AMD EPYC).", "Together these used 11 vCPU-hours."]}}